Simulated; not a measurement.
{"formula": "Sc2MgAl5", "space_group": "Amm2", "property": "Bader charges", "method": {"name": "r²SCAN, with Bader's analysis of the density", "program": "our DFT code", "known_error": "In our tests on over 100 crystals, our DFT code's and VASP's mean charges of an element differed by 0.01 e in the median, and by about 0.3 e at most, in perchlorates, where our DFT code's match a calculation with all the electrons."}, "notes": ["Sites are numbered by element in the order of the structure's list, and are given only where an element's atoms differ by 0.05 e or more.", "A Bader charge is not an oxidation state: in a salt it's usually smaller, and in an alloy it also counts how the atoms share the space.", "Our own script averages the atoms' charges, and gives any maximum of the density on a bond between two like atoms of a non-metal or metalloid to those atoms.", "Electrons between the atoms, as in an electride, count as an atom's unless the density has a maximum there."], "structure": {"cell": {"a": 4.735, "b": 5.954, "c": 10.128}, "sites": [["Sc", "2a", 0, 0, 0], ["Sc", "2b", 0.5, 0, 0.326], ["Mg", "2a", 0, 0, 0.5004], ["Al", "2b", 0.5, 0, 0.825], ["Al", "4d", 0, 0.2359, 0.7454], ["Al", "4e", 0.5, 0.2393, 0.5846]], "relaxed_in": "r²SCAN", "starting_structure": "a calculated one from the Open Quantum Materials Database"}, "values": {"mean_charges_e": {"Sc": 1.28, "Mg": 1.46, "Al": -0.8}, "charges_of_unlike_sites_e": {"Al1": -0.39, "Al2": -0.88, "Al3": -0.93}, "mean_basin_volumes_Å3": {"Sc": 12.4, "Mg": 6.3, "Al": 22.4}}, "ground_state": {"method": "r²SCAN", "program": "our DFT code", "energy_above_hull_meV_per_atom": 71, "magnetic_order": "none"}, "run_times": {"this_property": ["Our DFT code, r²SCAN single point with Bader charges (8 atoms, 672 k-points): 20 s on 4 vCPUs (AMD EPYC)."]}}